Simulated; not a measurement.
{"step": "Ru(EtCp)(dmpd)* + O* → Ru(dmpd)* + cyclo[C(CH2CH3)(O)CHCHCHCH]*", "covered_by": "O*, 10 in the cell, or 5.9 a nm²", "abbreviations": {"dmpd": "2,4-dimethylpentadienyl, C7H11", "EtCp": "ethylcyclopentadienyl, C7H9"}, "face": "Ru(10-15)", "about": "Part of a network of reactions for the thermal atomic layer deposition of Ru on itself. The slab was cut from the crystal at rev-vdW-DF2's lattice (a = 2.711, c = 4.276 Å), and is 7.2 Å thick, with its lowest 50% of atoms held. It has narrow (0001) terraces, between steps of both close-packed sorts. In rev-vdW-DF2's tests of this slab with Cl, CO and an adatom, a finer k-mesh than the energies' moved an energy of adsorption by up to 0.01 eV (0.6%), a wider cell (where the site was the same) by 0.01 eV (0.6%), and more held layers by 0.13 eV (7.0%), where the percentages are of those energies' mean size.", "method": "Plane-wave PAW DFT in our DFT code. rev-vdW-DF2 made the structures and vibrations, from starts that learned potentials proposed, and r²SCAN+rVV10, optB88-vdW and RPBE are single points on those structures. optB88-vdW is close kin to rev-vdW-DF2, so their agreement shows little. RPBE has no dispersion, so it binds large fragments too weakly, to the slab and to each other. A star marks what is adsorbed. Energies are electronic, with no zero-point energy unless they say so. PET-MAD ran with D3 dispersion. The slab is Ru100, with its lowest 50 atoms held, in a cell of 1.69 nm² by 25 Å, with a dipole correction. Its k-mesh is 2×2 shifted for structures and 2×2 shifted for energies, which are extrapolated from a Gaussian smearing of 0.2 eV. Each energy had a search for lower electronic states. rev-vdW-DF2's also tested for a magnet, and the other methods have spin only where it found one. In a bond or a structure the slab's atoms are marked (s) and the layer's (l), and z is from the slab's highest atom under the layer alone. Atoms count as bonded within 1.22 times the sum of their covalent radii plus 0.1 Å, and hollows of different stacking aren't told apart. Wavenumbers are with the slab held still, so by the reduced mass the stretch of a bond to one of its atoms is too low, by up to about half where that atom is much the lighter. The layer is held still too, so the stretch of a heavy atom's bond to one of its light atoms can be several times too low. The layer's copies are spectators, and whatever the equation names is added to them. Every structure has that same count, which stay whole on the slab but are arranged anew, and its energy is taken against the layer alone, as its own search arranged it, which needn't be the lowest way. What is added can squeeze the spectators into the rest of a small cell, which can cost more than on a wide face at this coverage. Only a metal atom that is added, bare or in a complex, may bond to spectators, and not if one of its ligands is their like. Any other bond to one counts as another species, and so as another step. Whether such a layer would form, or last at a process's temperature, isn't tested here. Each reactant and product is at its lowest found, in a cell of its own with the whole layer. But Ru(EtCp)(dmpd)* was sought by landing the free molecule, so a lower form may lie behind a barrier. A path may pass through such a form, and the values still count from the given one.", "the_layer_alone_in_rev-vdW-DF2": {"copies_by_their_bonds": {"O to 3 Ru": 8, "O to 2 Ru": 2}}, "search": "The learned potential PET-MAD began 64 scans, tried tops in 96 further arrangements of the spectators, and refined the lowest. A further search put DFT's top on the clean face among the spectators. Another search began from a low pose of Ru(EtCp)(dmpd)* that DFT had relaxed. DFT tried only the lowest few paths, and a lower one may exist. Moves between sites, of the spectators too, are taken to be faster than the step.", "known_errors": ["Against 15 barriers of small molecules on Ru, Rh, Ir and NiAl, derived from measurements (three are those of functionals that match molecular beams, one of them RPBE), the mean absolute error was 0.41 eV (46% of the mean size) in rev-vdW-DF2, 0.50 (55%) in r²SCAN+rVV10, 0.35 (39%) in optB88-vdW and 0.16 (18%) in RPBE. On average rev-vdW-DF2 put the 7 from the gas 0.56 eV (77%) too low, the 5 splittings on the surface 0.29 eV (31%) too low and the 3 recombinations 0.28 eV (22%) too high. In rev-vdW-DF2, 29 differences between them of over 0.2 eV (0.87 on average) were 58% off, and 86% had the right sign. So rev-vdW-DF2 missed our pass mark (0.2 eV and 25%, with differences under 50% off and 85% right in sign). RPBE met it. Trends between faces are barely tested. No measured case had a halogen, a precursor or a large ligand, or was on Mo or a silicide.", "In all 26 whole reactions that were checked against tabulated enthalpies (of metal halides, carbonyls and RuO₄), all four methods put the way from the gaseous precursor to the film too far uphill, by a mean 1.6 to 1.9 eV a molecule (47% to 57% of the mean size). Their spread doesn't show this error, and how it's shared among the steps is unknown.", "That check is of clean faces. Among spectators only two values were checked, water's binding among O on Ru and CO's barrier to burning among O on Rh (with 0.44 of a layer, against the measured 0.5), and the mean absolute error was 0.18 eV (20% of the mean size) in rev-vdW-DF2, 0.33 (37%) in r²SCAN+rVV10, 0.18 (21%) in optB88-vdW and 0.27 (30%) in RPBE. These are too few for a pass.", "A lower arrangement may exist. A fragment that is no step's reactant has seldom had such a start.", "Of 161 random states and tops on covered faces, a search twice as long from another seed found one lower by over 0.1 eV for 29 (18%), by 1.12 eV at most, and only a higher one for 25. It found one for 1 of the 2 that had none.", "In 14 random cases with no spin in the narrower cells, VASP's r²SCAN+rVV10 gave the saddles' heights over their two ends within 0.008 eV of this program's on average (1.0% of their mean size), and 0.04 eV at worst."], "outcome": "The top is a saddle that was converged on DFT's forces, with a negative curvature along its mode. DFT relaxations from its two sides gave the structures before and after it. Those could stop at 0.05 eV/Å, so either may be a shelf and no true minimum. It's the highest point of a path of several stages, not all of which DFT followed. The saddle's mode hardly changes the reacting Ru–C or C–O distance, so it's mainly another motion, such as a turn, a slide or an approach to the slab.", "top_above_the_reactants_eV": {"covered": {"r²SCAN+rVV10": 3.56, "optB88-vdW": 3.33, "RPBE": 4.07}}, "rates": {"about": "By transition-state theory, at kT/h over the highest in free energy of the top and the two sides, with no tunnelling, diffusion or count of equivalent paths. Where two fragments meet, a constant is per site, and is to be multiplied by both coverages. The adsorbate's atoms vibrate harmonically on a rigid slab, with imaginary modes and those under 50 cm⁻¹ raised to that, which understates the entropy of what is loosely bound. They leave out the layer's own vibrations and the entropy of its arrangements. The products apart have no energy here, so no rise to them is counted.", "°C": [200, 300, 400], "forward": {"rev-vdW-DF2_zero_point_change_to_the_top_eV": 0.0, "rev-vdW-DF2_prefactor_over_the_top_at_300_°C_per_s": "2.4e+12", "log10_rate_constant_per_s": {"rev-vdW-DF2": [-23.8, -17.5, -13.0], "r²SCAN+rVV10": [-25.6, -18.9, -14.3], "optB88-vdW": [-23.1, -16.9, -12.5], "RPBE": [-31.0, -23.4, -18.1], "range": [7.9, 6.5, 5.6], "range_without_RPBE": [2.5, 2.0, 1.8]}}}, "in_rev-vdW-DF2": {"apart": {"Ru(EtCp)(dmpd)*": "Ru to 3 Ru; C to 1 Ru (×4)", "O*": "O to 3 Ru"}, "along_the_path": {"before": {"eV_against_the_top_on_the_structures_mesh": -1.08, "parting_Ru1–C34_Å": 2.16, "forming_C27–O36_Å": 1.47, "bonded": "Ru to 5 Ru; C to 1 Ru (×3); O to 2 Ru"}, "top": {"eV_against_the_top_on_the_structures_mesh": 0.0, "parting_Ru1–C34_Å": 2.3, "forming_C27–O36_Å": 1.44, "bonded": "Ru to 5 Ru; C to 2 Ru; C to 1 Ru; O to 2 Ru"}, "after": {"eV_against_the_top_on_the_structures_mesh": -0.65, "parting_Ru1–C34_Å": 2.32, "forming_C27–O36_Å": 1.44, "bonded": "Ru to 5 Ru; C to 2 Ru; C to 1 Ru; O to 2 Ru"}}, "at_the_top": {"bonds_to_the_slab_Å": {"Ru1–Ru(s)": [2.71, 2.73, 2.73, 2.79, 2.84], "C2–Ru(s)": [2.32, 2.53], "C5–Ru(s)": [2.23], "O36–Ru(s)": [2.08, 2.08]}, "own_bonds_Å": {"C2–C5": 1.45, "C5–C6": 1.51, "Ru1–C10": 2.36, "C5–C10": 1.45, "Ru1–C12": 2.3, "C10–C12": 1.44, "Ru1–C13": 2.33, "C12–C13": 1.42, "C12–C16": 1.49, "C20–C24": 1.52, "C24–C27": 1.56, "C27–C28": 1.51, "C28–C30": 1.35, "Ru1–C32": 2.45, "C30–C32": 1.47, "Ru1–C34": 2.3, "C27–C34": 1.52, "C32–C34": 1.4, "C27–O36": 1.44}, "bader_charge_e": -0.41, "bader_charges_e": {"Ru1": 0.26, "C2": -0.2, "C5": -0.09, "C6": 0.02, "C10": -0.14, "C12": -0.06, "C13": -0.12, "C16": 0.03, "C20": 0.03, "C24": 0.02, "C27": 0.47, "C28": -0.04, "C30": -0.03, "C32": -0.08, "C34": -0.13, "O36": -0.98}, "work_function_eV": {"the_layer_alone": 5.87, "with_it": 4.44}, "wavenumbers_cm-1": "56i 58 76 89 96 103 116 131 141 147 158 163 183 186 198 216 236 243 249 266 269 298 303 328 335 369 383 419 436 467 476 516 553 570 574 638 667 730 744 746 769 782 799 828 839 870 891 917 926 927 934 954 963 973 978 981 993 1003 1013 1030 1044 1056 1066 1128 1162 1183 1235 1271 1281 1287 1308 1318 1330 1339 1356 1364 1379 1395 1400 1411 1415 1425 1436 1440 1444 1445 1471 1558 2807 2896 2908 2947 2954 2956 2976 2994 3001 3017 3030 3038 3046 3051 3052 3073 3089 3110 3118 3167", "to_the_nearest_spectators_Å": ["H35–O(l) 2.13", "H17–O(l) 2.30", "H3–O(l) 2.31"]}}, "notes": ["Some of the clean face's values are from a cell of another width."], "doubts": ["Some of these results are doubtful; see the notes after them."], "notes_on_the_results": {"doubts": ["Past the top the new bond has formed, but the products are still joined. DFT didn't follow the rest of the way, so the barrier may be too low.", "On the clean face, the new bond has already formed in the minimum before the top. DFT didn't follow the way there, so the barrier may be too low."]}, "run_times": ["a search for a fragment's layers with the learned potential PET-MAD (140 atoms): 4,876 s on 16 vCPUs (AMD EPYC).", "anneals by molecular dynamics, and relaxations with a learned potential, and not DFT (110 atoms): 48 s on one shared H100.", "relaxations with a learned potential, and not DFT (110 atoms): 1 s on one shared H100.", "rev-vdW-DF2 relaxation of a slab in our DFT code, 5 runs (110 atoms): 116 to 434 s each on 16 vCPUs (AMD EPYC, Intel Xeon).", "rev-vdW-DF2 single point on a slab in our DFT code, with a search for lower electronic states, 4 runs (110 to 146 atoms): 81 to 1,042 s each on 16 vCPUs (AMD EPYC).", "a search for a fragment's poses with the learned potential PET-MAD (135 atoms): 2,777 s on 16 vCPUs (AMD EPYC).", "a search for a step's saddles with the learned potential PET-MAD, 4 runs (136 to 146 atoms): 2,009 to 13,192 s each on 16 vCPUs (AMD EPYC, AMD EPYC 9755, Intel Xeon).", "a search for a fragment's poses among spectators with the learned potential PET-MAD (145 atoms): 1,449 s on 16 vCPUs (AMD EPYC).", "rev-vdW-DF2 search for a saddle and its ends in our DFT code, with the learned potential PET-MAD choosing the steps, 2 runs (146 atoms): 4,533 to 7,365 s each on 16 vCPUs (AMD EPYC, AMD EPYC 9755).", "r²SCAN+rVV10 single point on a slab in our DFT code, with a search for lower electronic states, 2 runs (110 to 146 atoms): 335 s each on 16 vCPUs (AMD EPYC).", "optB88-vdW single point on a slab in our DFT code, with a search for lower electronic states, 2 runs (110 to 146 atoms): 96 to 119 s each on 16 vCPUs (AMD EPYC, Intel Xeon).", "RPBE single point on a slab in our DFT code, with a search for lower electronic states, 2 runs (110 to 146 atoms): 61 to 71 s each on 16 vCPUs (AMD EPYC).", "rev-vdW-DF2 force constants of an adsorbate by finite differences in our DFT code, 6 runs (146 atoms): 1,300 to 5,559 s each on 16 vCPUs (AMD EPYC, Intel Xeon)."]}